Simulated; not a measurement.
{"material": "amorphous SiO₂/largely crystalline HfO₂ with an oxide layer of 75% Mo and 25% Pb", "family": "dipole layers between amorphous silica and largely crystalline hafnia", "design": {"dopant": "Mo", "codopant": "Pb", "share": 25}, "added_cations_1e14_per_cm2": {"Mo": 5.44, "Pb": 1.81}, "method": "Learned potentials made this structure. NEP89 quenched the two films, and PET-MAD relaxed them, and then, with every mass set to 25 u, melted the middle of the stack at 5000 K, held it at 3200 K for 4.5 ps, cooled it to 1400 K in 9 ps and then to 100 K, and relaxed it. r²SCAN at 500 eV (PAW, Γ point, dipole correction) then relaxed it for up to 12 steps, towards 0.12 eV/Å. Atoms tagged 0 stayed where the potentials put them, and those tagged 2 moved as one body. The undoped stacks' and crystalline oxides' values were calculated beforehand in the DFT code, with the same PAW files. A threshold shift is the vacuum step of a blank, which is the same stack with a layer of HfO₂, less this stack's.", "check_against_measurements": "This method missed its check: for six elements, differences between mean shifts were 0.32 V off, where 0.25 was allowed and predicting no change gives 0.44. That supports a large change's direction, and not its size. The other quantities are unchecked. No measured shift was compared for Mo. No measured shift was compared for Pb.", "limits": "There is no silicon channel, gate metal or fixed charge, and the layer was put at the interface by hand. The potentials have no explicit long-range electrostatics. PET-MAD's energies favour large dipoles more than r²SCAN's do, so it probably exaggerates differences between layers. The slab's free faces can set its gap. The melt's height is fixed by an assumed volume for each oxide, which the added thickness mostly repeats.", "note": "This is one small glass. Its step scatters from glass to glass by 0.6 to 1.2 V, depending on the layer, so only the mean of many is a prediction. A state's shares are as the DFT code divides it among the atoms, and another division would give other shares.", "zero_of_the_shifts": "The blank only adds HfO₂ to HfO₂, which should shift nothing, yet its vacuum step lies 0.26 ± 0.05 V from that of the stack with no layer, for an unknown cause. So the zero of these shifts is unsure by about that much, and those from the blank were mostly more negative than the measured ones.", "threshold_shift_of_all_cells_V": {"mean": -0.467, "standard_error": 0.072, "cells": 124, "mean_from_the_stack_with_no_layer": -0.209}, "r2SCAN": {"vacuum_step_hafnia_less_silica_eV": 0.438, "slab_gap_eV": 1.995, "highest_filled_state_shares": {"O": 0.95, "Si": 0.0, "Hf": 0.05, "Mo": 0.0, "Pb": 0.0}, "lowest_empty_state_shares": {"O": 0.39, "Si": 0.01, "Hf": 0.01, "Mo": 0.59, "Pb": 0.0}, "threshold_shift_V": -2.278, "largest_force_left_eV_per_angstrom": 0.102, "dopants": {"Mo": {"effective_coordination_number": 3.79, "oxygen_bond_angstrom": 1.768, "share_of_its_oxygens_on_Si": 0.09, "share_of_its_oxygens_on_Hf": 0.32}, "Pb": {"effective_coordination_number": 3.18, "oxygen_bond_angstrom": 2.307, "share_of_its_oxygens_on_Si": 0.0, "share_of_its_oxygens_on_Hf": 0.33}}, "Si_O_Si_bridges": 47, "oxygens_on_one_Si": 2, "O_O_bonds": 0}, "structure_from_the_learned_potentials": {"cell_angstrom": [10.5, 10.5, 31.0], "elements": "O Si O Si O O Si Si O Si O Si O O O O Si O O O O Si Si O O O Si O O O O O Si O O O O Si O O O O Si O O Si Si Si O O O Si O O Si O O O O O O Si Si O O O O O Si Si Si Si O Hf O O Hf O O O Hf Hf O O O Hf O Hf O Hf O O Hf O O O O Hf O O O O O Hf Hf O O Hf Hf O O Hf Hf O Hf O O Hf O O O O O O O O Hf O Hf O Hf O O O O O O Hf O O O Hf Hf Hf Mo O O Pb O Mo O O O O O O O Mo O O Mo O Mo O O O O O Mo Pb O O", "tags": "0011100001111100010101111001100101010111011010111111001101100000000000111122222221121211112122221211111121212222222221211112222111221212111121111111111111111111111111111111", "positions_angstrom": [[10.264, 2.8, 5.602], [2.263, 7.018, 7.147], [4.179, 5.706, 12.919], [7.364, 0.416, 12.263], [4.308, 7.161, 10.828], [3.798, 2.827, 8.392], [10.419, 5.594, 7.642], [8.931, 3.667, 6.111], [3.517, 6.931, 6.144], [5.048, 6.925, 12.283], [5.002, 1.636, 10.235], [3.797, 2.692, 10.002], [8.055, 4.287, 11.798], [4.764, 9.68, 10.823], [2.628, 7.058, 8.727], [5.298, 7.05, 7.968], [6.586, 6.3, 8.56], [5.855, 0.315, 12.904], [7.691, 7.498, 8.625], [8.835, 6.565, 10.793], [1.378, 5.684, 6.964], [1.498, 2.674, 12.064], [4.678, 9.763, 12.447], [8.951, 2.479, 10.01], [0.848, 0.033, 11.265], [4.754, 1.205, 6.45], [3.985, 2.627, 6.787], [7.165, 0.168, 10.665], [1.473, 1.492, 13.181], [5.816, 10.239, 8.421], [1.142, 0.468, 6.233], [4.961, 8.312, 13.099], [9.658, 3.0, 8.673], [0.728, 9.396, 13.608], [2.437, 2.69, 6.239], [2.374, 3.834, 12.79], [10.167, 6.987, 8.419], [7.539, 5.706, 11.254], [4.177, 4.044, 10.821], [3.008, 1.596, 17.566], [7.506, 3.908, 5.325], [1.776, 8.319, 10.719], [5.694, 0.191, 9.966], [3.308, 9.922, 7.543], [2.335, 2.294, 10.684], [5.055, 7.336, 6.38], [0.717, 9.404, 10.114], [9.072, 7.506, 9.491], [6.546, 5.554, 9.983], [8.179, 1.8, 12.453], [9.677, 8.882, 10.072], [3.253, 4.853, 11.9], [1.452, 8.335, 6.639], [1.031, 9.946, 8.639], [2.757, 7.101, 10.31], [3.169, 10.161, 12.808], [5.306, 8.948, 6.157], [2.203, 5.766, 11.054], [6.614, 6.513, 12.306], [5.923, 6.235, 5.515], [10.247, 4.506, 8.825], [1.723, 9.815, 7.218], [6.281, 4.722, 6.086], [6.855, 5.044, 7.576], [4.933, 3.802, 6.158], [8.547, 2.899, 7.494], [9.44, 5.187, 6.421], [0.447, 2.175, 8.088], [0.943, 2.064, 6.518], [4.836, 10.209, 7.115], [1.596, 10.449, 12.717], [8.918, 2.943, 11.564], [2.396, 5.388, 19.743], [0.632, 9.282, 20.219], [0.654, 6.326, 25.612], [0.649, 8.768, 25.673], [9.403, 2.38, 25.25], [2.399, 6.376, 23.653], [4.149, 6.325, 25.61], [2.4, 1.128, 23.669], [2.4, 7.622, 25.242], [4.144, 3.933, 20.37], [6.803, 10.338, 15.567], [9.4, 9.1, 23.86], [2.38, 8.118, 20.021], [5.902, 2.38, 25.251], [5.936, 5.357, 19.997], [5.908, 1.351, 21.57], [9.193, 7.527, 14.49], [2.378, 6.703, 21.483], [5.897, 6.38, 23.652], [2.388, 2.938, 20.144], [0.653, 4.963, 24.135], [2.4, 3.846, 23.854], [7.651, 8.768, 25.675], [0.651, 3.525, 25.669], [7.674, 10.478, 22.026], [9.4, 7.624, 25.243], [7.624, 2.52, 21.797], [4.183, 7.765, 21.73], [9.344, 5.285, 20.088], [4.197, 2.498, 21.815], [4.154, 10.482, 22.027], [9.422, 6.693, 21.513], [4.151, 10.215, 24.151], [0.657, 10.481, 21.944], [9.403, 6.376, 23.656], [0.551, 3.935, 20.3], [7.652, 10.216, 24.153], [5.902, 3.851, 23.856], [7.652, 1.083, 25.628], [2.401, 2.378, 25.251], [0.651, 10.215, 24.152], [9.404, 3.846, 23.852], [7.654, 4.962, 24.132], [0.654, 1.081, 25.628], [4.149, 8.766, 25.671], [9.376, 1.381, 21.538], [4.152, 1.08, 25.626], [8.846, 1.677, 17.136], [4.093, 5.243, 21.933], [9.34, 2.792, 19.987], [0.591, 2.504, 21.782], [5.902, 9.104, 23.864], [7.654, 3.525, 25.666], [5.901, 1.132, 23.669], [5.9, 7.622, 25.242], [2.513, 0.14, 20.057], [7.703, 9.269, 20.323], [7.638, 7.779, 21.754], [4.15, 4.962, 24.134], [2.4, 9.101, 23.86], [7.604, 5.237, 22.01], [9.402, 1.127, 23.67], [0.653, 7.776, 21.772], [7.649, 6.328, 25.606], [9.339, 0.062, 20.039], [2.394, 1.424, 21.567], [0.734, 5.24, 21.912], [3.925, 6.651, 17.667], [4.15, 3.523, 25.667], [7.688, 3.998, 20.368], [4.148, 9.281, 20.292], [5.91, 6.669, 21.546], [5.886, 3.064, 17.726], [4.024, 9.445, 18.178], [7.641, 9.337, 18.062], [3.033, 2.532, 15.46], [0.72, 2.337, 15.802], [2.599, 10.346, 17.536], [2.511, 4.598, 16.364], [5.936, 10.463, 20.145], [2.549, 10.095, 15.836], [0.984, 9.815, 18.179], [8.302, 9.76, 12.958], [1.182, 6.766, 17.431], [5.893, 2.778, 19.959], [7.628, 0.229, 16.989], [6.306, 1.226, 17.815], [9.334, 9.958, 15.765], [2.44, 5.696, 17.751], [9.422, 8.079, 19.978], [9.497, 9.15, 14.244], [7.331, 4.018, 18.119], [9.313, 4.285, 15.927], [5.701, 3.173, 16.025], [10.48, 3.176, 11.904], [0.534, 3.924, 18.158], [10.066, 3.099, 16.852], [6.154, 6.74, 18.012], [5.939, 7.989, 19.849], [4.405, 3.954, 18.241]]}, "structure_after_r2SCAN": {"cell_angstrom": [10.5, 10.5, 31.0], "elements": "O Si O Si O O Si Si O Si O Si O O O O Si O O O O Si Si O O O Si O O O O O Si O O O O Si O O O O Si O O Si Si Si O O O Si O O Si O O O O O O Si Si O O O O O Si Si Si Si O Hf O O Hf O O O Hf Hf O O O Hf O Hf O Hf O O Hf O O O O Hf O O O O O Hf Hf O O Hf Hf O O Hf Hf O Hf O O Hf O O O O O O O O Hf O Hf O Hf O O O O O O Hf O O O Hf Hf Hf Mo O O Pb O Mo O O O O O O O Mo O O Mo O Mo O O O O O Mo Pb O O", "tags": "0011100001111100010101111001100101010111011010111111001101100000000000111122222221121211112122221211111121212222222221211112222111221212111121111111111111111111111111111111", "positions_angstrom": [[10.264, 2.8, 5.602], [2.263, 7.018, 7.147], [4.182, 5.726, 12.901], [7.332, 0.419, 12.287], [4.319, 7.189, 10.817], [3.798, 2.827, 8.392], [10.419, 5.594, 7.642], [8.931, 3.667, 6.111], [3.517, 6.931, 6.144], [5.053, 6.947, 12.278], [5.032, 1.66, 10.221], [3.81, 2.697, 10.008], [8.067, 4.293, 11.792], [4.713, 9.716, 10.814], [2.628, 7.058, 8.727], [5.298, 7.05, 7.968], [6.586, 6.3, 8.56], [5.807, 0.353, 12.887], [7.691, 7.498, 8.625], [8.835, 6.571, 10.786], [1.378, 5.684, 6.964], [1.502, 2.682, 12.067], [4.64, 9.791, 12.447], [8.941, 2.48, 10.001], [0.837, 0.042, 11.291], [4.754, 1.205, 6.45], [3.985, 2.627, 6.787], [7.149, 0.134, 10.685], [1.47, 1.528, 13.196], [5.816, 10.239, 8.421], [1.142, 0.468, 6.233], [4.967, 8.338, 13.081], [9.658, 3.0, 8.673], [0.668, 9.46, 13.661], [2.437, 2.69, 6.239], [2.356, 3.87, 12.763], [10.167, 6.987, 8.419], [7.544, 5.71, 11.255], [4.174, 4.064, 10.803], [2.567, 2.053, 17.63], [7.506, 3.908, 5.325], [1.784, 8.34, 10.707], [5.688, 0.197, 9.973], [3.308, 9.922, 7.543], [2.358, 2.287, 10.694], [5.055, 7.336, 6.38], [0.717, 9.426, 10.131], [9.074, 7.516, 9.491], [6.554, 5.552, 9.978], [8.16, 1.803, 12.44], [9.681, 8.893, 10.064], [3.254, 4.873, 11.886], [1.452, 8.335, 6.639], [1.031, 9.946, 8.639], [2.766, 7.126, 10.309], [3.127, 10.138, 12.824], [5.306, 8.948, 6.157], [2.211, 5.793, 11.042], [6.616, 6.526, 12.293], [5.923, 6.235, 5.515], [10.247, 4.506, 8.825], [1.723, 9.815, 7.218], [6.281, 4.722, 6.086], [6.855, 5.044, 7.576], [4.933, 3.802, 6.158], [8.547, 2.899, 7.494], [9.44, 5.187, 6.421], [0.447, 2.175, 8.088], [0.943, 2.064, 6.518], [4.836, 10.209, 7.115], [1.562, 10.476, 12.771], [8.913, 2.938, 11.561], [2.159, 5.843, 19.743], [0.361, 9.715, 20.294], [0.389, 6.78, 25.66], [0.384, 9.222, 25.722], [9.138, 2.834, 25.299], [2.134, 6.83, 23.701], [3.884, 6.779, 25.658], [2.136, 1.582, 23.717], [2.135, 8.076, 25.29], [3.886, 4.376, 20.413], [6.713, 10.838, 15.579], [9.135, 9.554, 23.908], [2.119, 8.547, 20.074], [5.638, 2.834, 25.299], [5.68, 5.793, 20.052], [5.645, 1.791, 21.622], [9.164, 7.62, 14.662], [2.118, 7.153, 21.549], [5.632, 6.834, 23.7], [2.124, 3.391, 20.188], [0.388, 5.417, 24.183], [2.136, 4.3, 23.902], [7.386, 9.222, 25.723], [0.386, 3.979, 25.718], [7.413, 10.934, 22.067], [9.135, 8.078, 25.292], [7.349, 2.976, 21.846], [3.924, 8.223, 21.788], [9.079, 5.725, 20.136], [3.942, 2.957, 21.851], [3.88, 10.943, 22.061], [9.154, 7.134, 21.567], [3.886, 10.669, 24.199], [0.391, 10.94, 21.993], [9.138, 6.83, 23.704], [0.279, 4.369, 20.341], [7.387, 10.67, 24.202], [5.637, 4.305, 23.904], [7.387, 1.537, 25.676], [2.136, 2.832, 25.3], [0.386, 10.669, 24.2], [9.14, 4.3, 23.9], [7.389, 5.416, 24.181], [0.389, 1.535, 25.676], [3.884, 9.22, 25.72], [9.111, 1.826, 21.592], [3.887, 1.534, 25.675], [8.739, 2.022, 17.114], [3.82, 5.696, 21.963], [9.075, 3.231, 20.037], [0.324, 2.961, 21.827], [5.637, 9.558, 23.912], [7.389, 3.979, 25.714], [5.636, 1.586, 23.717], [5.635, 8.076, 25.29], [2.226, 0.585, 20.098], [7.442, 9.713, 20.379], [7.365, 8.234, 21.804], [3.886, 5.416, 24.183], [2.135, 9.555, 23.908], [7.345, 5.696, 22.053], [9.137, 1.581, 23.718], [0.388, 8.227, 21.832], [7.384, 6.782, 25.654], [9.076, 0.505, 20.084], [2.127, 1.876, 21.614], [0.485, 5.691, 21.933], [3.715, 7.182, 17.698], [3.885, 3.977, 25.716], [7.43, 4.444, 20.429], [3.875, 9.731, 20.348], [5.643, 7.116, 21.604], [5.668, 3.506, 17.812], [3.739, 9.938, 18.236], [7.412, 9.744, 18.099], [2.792, 3.035, 15.618], [0.448, 2.993, 15.638], [2.276, 10.772, 17.602], [2.281, 5.101, 16.451], [5.673, 10.903, 20.193], [2.257, 10.5, 15.902], [0.683, 10.199, 18.232], [8.232, 9.77, 13.018], [0.965, 7.287, 17.456], [5.63, 3.199, 19.978], [7.442, 0.669, 17.066], [6.141, 1.652, 17.885], [9.188, 10.112, 15.792], [2.232, 6.237, 17.812], [9.154, 8.512, 20.037], [9.442, 9.236, 14.344], [7.114, 4.452, 18.179], [8.906, 4.743, 16.014], [5.487, 3.551, 16.106], [10.48, 3.166, 11.877], [0.228, 4.347, 18.161], [9.808, 3.573, 16.821], [5.942, 7.195, 18.07], [5.666, 8.428, 19.897], [4.173, 4.398, 18.27]]}, "run_times": ["melt and quench of 2 cells with the learned potential PET-MAD, 64 runs (172 atoms): 2,298 to 9,386 s each on 4 vCPUs (AMD EPYC, Intel Xeon).", "r²SCAN relaxation, 128 runs (172 atoms): 112 to 1,208 s each on 16 vCPUs (AMD EPYC, Intel Xeon).", "HSE06 single point, 4 runs (172 atoms): 526 to 946 s each on 16 vCPUs (AMD EPYC, Intel Xeon)."]}